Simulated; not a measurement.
{"formula": "SrSeO3", "space_group": "P2_1/c", "property": "point defect", "of": {"defect": "Sr vacancy"}, "method": {"name": "HSE06 supercell at one k-point, with the atoms held where r²SCAN+rVV10 left them after a search in PBEsol, and corrected for its size", "program": "VASP 6.6.1, with our DFT code for the band gap and the permittivities, and pydefect 0.10.1 for the correction", "known_error": "This sort of defect wasn't checked systematically, but donors' levels deeper than 0.1 eV were 0.3 eV from measured ones on average, and anion vacancies' 0.5 eV; it binds localised holes less deeply than our study in r²SCAN, by up to 2 eV in the widest gaps."}, "notes": ["Charges from +2 to −2 were calculated, in a supercell of 80 atoms whose images lie 11.4 Å apart. There, at one mean-value k-point, away from Γ, VASP relaxed 51 defect structures with PBEsol, and then, with r²SCAN+rVV10, the best at each charge that the defect held. A relaxation stops, often at its first step in the second functional, once it is predicted to gain under 4 meV more in the first or 8 meV in the second, and that gain is counted. One that runs out of steps may have up to 50 meV left. The size correction (after Kumagai and Oba) uses a static permittivity of 9.1 to 16.7 by axis.", "VASP then ran HSE06 on six of the defect's structures and on the perfect cell, with the atoms held. Those are the states that were stable in r²SCAN or might become so, and the hybrid hasn't tested any other charge. The valence-band top is the perfect cell's highest level, moved by r²SCAN's step from its k-point to the true top, and the gap of 5.9 eV is HSE06's by our DFT code.", "Each charge's spin was chosen at a k-point that splits degenerate levels, and in PBEsol unless another came close there, so a higher one may be the true one. Only the nearest neighbours are listed, so longer bonds may be left out.", "The remaining notes are on the crystal's structure and ground state.", "The gap in r²SCAN+rVV10 is typically 20 to 30% too narrow, by our tests."], "caution": "Some of these results are doubtful; see the notes after them.", "structure": {"cell": {"a": 5.706, "b": 6.486, "c": 8.132, "beta": 95.38}, "sites": [["Sr", "4e", 0.1454, 0.215, 0.1746], ["Se", "4e", 0.3424, 0.6927, 0.0823], ["O", "4e", 0.0966, 0.6584, 0.5973], ["O", "4e", 0.3539, -0.0628, 0.7657], ["O", "4e", 0.2296, 0.5087, 0.9479]], "relaxed_in": "r²SCAN+rVV10", "starting_structure": "a calculated one from the Alexandria database"}, "values": {"host_band_gap_eV": 5.89, "stable_charges": [2, 0, -2], "further_charges_may_be_stable": true, "transition_levels": [{"charges": "+2/0", "above_valence_band_eV": 0.66, "below_conduction_band_eV": 5.22}, {"charges": "0/-2", "above_valence_band_eV": 1.07, "below_conduction_band_eV": 4.82}]}, "ground_state": {"method": "r²SCAN+rVV10", "program": "our DFT code", "energy_above_hull_meV_per_atom": 71, "magnetic_order": "none"}, "notes_on_the_results": {"notes": ["As the Fermi level rises through the gap, the defect's charge goes from +2 to 0, then −2. (+2/0) lies 0.66 eV above the valence-band top and 5.22 eV below the conduction-band bottom. It takes more than one electron at once (negative U), and there the charge +1 lies 0.25 eV higher. (0/−2) lies 1.07 eV above the valence-band top and 4.82 eV below the conduction-band bottom. It takes more than one electron at once, but there the charge −1 lies 0.08 eV higher, so near that a negative U isn't shown.", "Counting from the valence-band top, the study from r²SCAN+rVV10's energies, in the same gap, has (+2/−1) unsettled at 0.53 eV; (−1/−2) at 1.66 eV. That study's energy at a charge of −1 isn't plain r²SCAN's, whose self-interaction tends to spread a carrier. The trapped hole's energy is taken from its orbital, as calculated in the same structure without that carrier.", "At a charge of −2, its 8 nearest O (at first 2.51 to 3.02 Å away) move by up to 0.3 Å outwards. At a charge of 0, its 8 nearest O (at first 2.51 to 3.02 Å away) move by up to 0.4 Å outwards and 0.4 Å inwards, and two O have formed a bond of 1.48 Å. At a charge of +2, with two unpaired electrons and 94% of the atoms' spin on two O, one O atom nearby moves 1.3 Å towards the site, and then has 1 O at 1.23 Å, while 3 other O atoms move 0.7 to 1.1 Å.", "At a charge of +2, HSE06 leaves a force of 1.9 eV/Å, net of any in the perfect cell, on an atom, so that state might gain up to some tenths of an eV by relaxing. With self-interaction taken out, the study in r²SCAN traps a hole 1.66 eV from the valence-band top, at a charge of −1. Methods can differ by half an eV or more on such a carrier, even on one structure.", "At a charge of +2 at least one starting structure didn't settle, or rearranged the whole cell, and is left out. At a charge of 0 or above, the vacancy's holes can bond the anions around it in many ways. So further starting structures brought those anions together, or moved one towards the empty site. The most promising new structures, if any, were also relaxed in r²SCAN+rVV10, and count where it finds them clearly lower. A still lower one isn't ruled out.", "In the study in r²SCAN, the last hole at a charge of +2 is bound hardly more deeply, if at all, than one that traps itself in the perfect crystal, which gains 0.68 eV with its self-interaction avoided. So it may belong or pass to the host, and that charge may not be stable. HSE06 often makes so wide a gap too narrow, by a few tenths of an eV or, in the widest, by over 2 eV, so levels may lie further from one edge or both than is given, and one just inside the true gap may be missed.", "The remaining notes are on the crystal's structure and ground state.", "The crystal's relaxation moved far from the starting structure.", "The crystal's strongest bonds, judged by their lengths, formed layers before its relaxation, and now form a three-dimensional network.", "The crystal lies 71 meV per atom above another structure of this formula, a measured one (COD 2213989) in space group P2_1/m."]}, "run_times": {"this_property": ["Our DFT code, r²SCAN single point (20 atoms, 36 k-points): 25 s on 4 vCPUs (Intel Xeon).", "Our DFT code, r²SCAN single point (20 atoms, 126 k-points): 17 s on 16 vCPUs (Intel Xeon).", "Our DFT code, r²SCAN single point with band energies (20 atoms, 36 k-points, bands at 94 k-points): 16 s on 16 vCPUs (Intel Xeon).", "Our DFT code, r²SCAN single point with band energies, 2 runs (20 atoms): 23 s (60 k-points, bands at 4 k-points) and 28 s (36 k-points, bands at 10 k-points) on 4 vCPUs (Intel Xeon).", "Our DFT code, HSE06 single point (20 atoms, 24 k-points): 51 s on 16 vCPUs (Intel Xeon).", "Our DFT code, r²SCAN DFPT Γ-point phonons, permittivity and Born charges with their ground state (20 atoms, 36 k-points, further k-points of its own for the field's response): 45 s on 16 vCPUs (Intel Xeon).", "pydefect, finite-size charge corrections, 47 runs: 1 to 3 s each on 4 vCPUs (AMD EPYC), summing to 90 s.", "Its runs, timed or not, include those on the perfect crystal, and the semilocal search for the defect's structures."]}}